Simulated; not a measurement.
{"formula": "Zr2Rh3Ir3", "space_group": "Pmmm", "property": "Bader charges", "method": {"name": "r²SCAN, with Bader's analysis of the density", "program": "our DFT code", "known_error": "In our tests on over 100 crystals, our DFT code's and VASP's mean charges of an element differed by 0.01 e in the median, and by about 0.3 e at most, in perchlorates, where our DFT code's match a calculation with all the electrons."}, "notes": ["Sites are numbered by element in the order of the structure's list, and are given only where an element's atoms differ by 0.05 e or more.", "A Bader charge is not an oxidation state: in a salt it's usually smaller, and in an alloy it also counts how the atoms share the space.", "Our own script averages the atoms' charges, and gives any maximum of the density on a bond between two like atoms of a non-metal or metalloid to those atoms.", "Electrons between the atoms, as in an electride, count as an atom's unless the density has a maximum there.", "The values leave out spin–orbit coupling."], "values": {"mean_charges_e": {"Zr": 1.81, "Rh": -0.45, "Ir": -0.76}, "charges_of_unlike_sites_e": {"Rh1": -0.49, "Rh2": -0.38, "Rh3": -0.48, "Ir1": -0.71, "Ir2": -0.78}, "mean_basin_volumes_Å3": {"Zr": 11.3, "Rh": 15.6, "Ir": 17.7}}, "structure": {"cell": {"a": 3.937, "b": 3.954, "c": 7.873}, "sites": [["Zr", "2q", 0, 0, 0.2494], ["Rh", "1b", 0.5, 0, 0], ["Rh", "1d", 0.5, 0, 0.5], ["Rh", "1e", 0, 0.5, 0], ["Ir", "1g", 0, 0.5, 0.5], ["Ir", "2t", 0.5, 0.5, 0.2506]], "relaxed_in": "r²SCAN", "starting_structure": "a calculated one from the Alexandria database"}, "ground_state": {"method": "r²SCAN", "program": "our DFT code", "energy_above_hull_meV_per_atom": 0, "magnetic_order": "none"}, "run_times": {"this_property": ["Our DFT code, r²SCAN single point with Bader charges (8 atoms, 700 k-points): 34 s on 4 vCPUs (AMD EPYC)."]}}